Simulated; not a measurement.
{"formula": "NaTiF5", "space_group": "C2/c", "property": "electric field gradients and quadrupole couplings", "method": {"name": "r²SCAN", "program": "dft", "known_error": "In our tests on 74 crystals, 83 quadrupole couplings of various elements lay typically 10% from the measured ones, and within 25% four times in five, though small ones can be far off."}, "notes": ["The gradients are for atoms at rest. Vzz is the tensor's principal value of largest size. A coupling is the size of eQVzz/h, for the isotope's tabulated quadrupole moment Q (Stone, IAEA, INDC(NDS)-0833, 2021). A site's number counts its element's sites in the structure's order.", "The remaining notes are on the crystal's structure and ground state.", "The gap of a halide in r²SCAN is typically 25 to 35% too narrow, by our tests."], "caution": "Some of these results are doubtful; see the notes after them.", "structure": {"cell": {"a": 8.972, "b": 6.505, "c": 7.695, "beta": 115.57}, "sites": [["Na", "4e", 0, 0.4772, 0.25], ["Ti", "4a", 0, 0, 0], ["F", "4e", 0, 0.0465, 0.25], ["F", "8f", 0.013, 0.2815, 0.9784], ["F", "8f", 0.2252, 0.0183, 0.6154]], "relaxed_in": "r²SCAN", "starting_structure": "a calculated one from the Alexandria database"}, "values": {"sites": {"Na": {"Vzz_1e21_V_per_m2": -1.0, "asymmetry": 0.89, "Vzz_axis": "towards a neighbouring F", "isotope": "23Na", "quadrupole_coupling_size_MHz": 2.5, "highest_NQR_line_MHz": 1.41}, "Ti": {"Vzz_1e21_V_per_m2": 9.02, "asymmetry": 0.28, "isotope": "49Ti", "quadrupole_coupling_size_MHz": 53.9, "highest_NQR_line_MHz": 11.5}, "F1": {"Vzz_1e21_V_per_m2": 9.89, "asymmetry": 0.25}, "F2": {"Vzz_1e21_V_per_m2": -4.66, "asymmetry": 0.74}, "F3": {"Vzz_1e21_V_per_m2": 4.36, "asymmetry": 0.67}}}, "ground_state": {"method": "r²SCAN", "program": "dft", "energy_above_hull_meV_per_atom": 1, "magnetic_order": "none"}, "notes_on_the_results": {"notes": ["Where the asymmetry is near 1, Vzz's sign and axis say little."]}, "run_times": {"this_property": ["r²SCAN single point with electric field gradients (14 atoms, 216 k-points): 6 s on 16 vCPUs (AMD EPYC)."]}}